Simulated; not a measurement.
{"formula": "BaAu", "space_group": "Pnma", "property": "vacancy", "of": {"defect": "Ba vacancy", "charge": 0}, "method": {"name": "r²SCAN supercell, relaxed in a fixed cell", "program": "dft", "known_error": "In 25 pure metals the vacancy's energy was 0.3 eV from the measured one on average and up to 1.1 eV off; no alloy or metallic compound was checked, and of magnetic compounds only two oxides, whose O vacancies were 0.3 and 0.9 eV too high."}, "notes": ["It is in a supercell of 48 atoms that repeats every 10.5 Å.", "Its cell was run without spin, so no moment was looked for.", "In the compound the chemical potential of Ba is at most its element's, and wherever it is lower, the vacancy costs less by as much.", "The values leave out spin–orbit coupling."], "values": {"formation_energy_with_its_atom_put_in_its_element_eV": 2.01, "the_same_with_no_atom_moved_eV": 2.23, "element_as": "bcc Ba (space group Im-3m)", "change_of_net_moment_muB": null}, "structure": {"cell": {"a": 8.364, "b": 5.002, "c": 6.403}, "sites": [["Ba", "4c", 0.1857, 0.25, 0.14], ["Au", "4c", 0.0381, 0.25, 0.6378]], "relaxed_in": "r²SCAN", "starting_structure": "a measured one from the Crystallography Open Database"}, "ground_state": {"method": "r²SCAN", "program": "dft", "energy_above_hull_meV_per_atom": 0, "magnetic_order": "none"}, "notes_on_the_results": {"notes": ["Relaxing moves the nearest atoms: 7 Au by between 0.03 Å inwards and 0.29 Å outwards.", "A learned potential (PET-OMat) gave DFT its first guess, and found no other low minimum by pushing the atoms around this vacancy."]}, "run_times": {"this_property": ["The learned potential PET-OMat, relaxations of a supercell with a vacancy (47 atoms, 1 defect position): 19 s on 16 vCPUs (Intel Xeon).", "r²SCAN relaxation in a fixed cell, 2 runs (16 k-points, 4 steps): 65 s (47 atoms) and 66 s (48 atoms) on 16 vCPUs (AMD EPYC).", "r²SCAN single point, 2 runs (8 atoms): 5 s (96 k-points) and 22 s (576 k-points) on 4 vCPUs (AMD EPYC 9R45).", "r²SCAN single point, 2 runs (47 atoms): 46 s (16 k-points) and 2.4 min (96 k-points) on 16 vCPUs (AMD EPYC).", "Together these used 92 vCPU-minutes.", "Its runs, timed or not, include those on the perfect crystal, but not any shared ones behind its element's energy."]}}